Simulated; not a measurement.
{"property": "hyperfine couplings of a paramagnetic defect, as ESR and ENDOR would see them", "host": "orthorhombic Si₂N₂O", "formula": "Si2N2O", "defect": "vanadium (V, which isn't a vacancy) on a site of Si", "symbol": "V_Si", "charge": -2, "spin_S": "3/2", "method": "Every coupling is calculated by DFT, and not measured, in the plane-wave PAW program VASP 6.6.1 (a patched build), with the tensors as in Szász, Hornos, Marsman and Gali (Phys. Rev. B 88, 075202). Each is under its method's name: the screened hybrid HSE06; DD-PBE0, an unscreened hybrid with a share of 1/ε∞ = 0.311 of exact exchange (with ε∞ from r²SCAN in our DFT code); the meta-GGA r²SCAN; or the GGA PBEsol. With less exact exchange a trapped carrier tends to spread further. The cell has 160 sites, on r²SCAN's lattice from our DFT code, with the Γ point alone, a cutoff of 400 eV and the PAW files N, O, Si_GW and V_pv. The starting structure and the spin came from an earlier search over sites, shapes and spins, in r²SCAN and HSE06 in our DFT code. HSE06 relaxed it at that spin, aiming at forces under 0.05 eV/Å. Each method was then made self-consistent at that one structure and spin, from HSE06's orbitals. The contact term includes VASP's perturbative term for the core's polarisation at N, O and V, which VASP finds with a GGA's potential in every method. It leaves out the frozen core's polarisation at Si. No zero-field splitting is given, since this method can't give one for spins on heavier atoms or on separate anions. The calculation is scalar-relativistic, with no spin–orbit coupling, and so has no g shift and no orbital term. It has no vibrations either. Nuclear spins, moments and abundances are from EasySpin's table, after Stone (IAEA INDC(NDS)-0658 and 0650). For V the quadrupole moment is from Stone's later table (INDC(NDS)-0833).", "lab_check": "For transition-metal guests' own nuclei, the method missed its check against 28 measured couplings: HSE06's median error in a coupling's size was 39%, with 8 within 30%. DD-PBE0's was 39%, r²SCAN's 51% and PBEsol's 48%. Even the 16 d³ and d⁵ ions of V to Fe, which have little orbital moment, were all too small in size in HSE06, by 30 to 57%. The 5 d⁷ and d⁸ ions of Co, Ni and Cu, whose orbital term is left out, were all too large, by 15 to 216%. For nuclei other than transition-metal guests' own, the method passed its check against 73 measured couplings of 45 centres: HSE06's median error in a coupling's size was 7%, with 65 within 30%. DD-PBE0's was 7%, r²SCAN's 10% and PBEsol's 19%. HSE06's median error in 16 measured quadrupole couplings' sizes was 8%, and 58 of 71 centres had the point group of their source's model. Signs weren't checked, and many of the measured values were read from abstracts or from others' tables. Another 8 measured centres have no finished calculation.", "known_error": "In tests in HSE06 on a few centres, the largest coupling of the atom with the most spin changed by up to 7% in a cell twice as large (5 centres, in SiC, AlN, Si₃N₄ and HfO₂), by up to 3% with a higher cutoff and finer grids (9 centres), and by under 1% when relaxed further (10). In the first two of those tests, weaker couplings changed by up to 11% and 6%. All of those were at the Γ point. For five more centres in smaller cells of InGaZnO₄, In₂O₃ and ZnO, three of them at a mean-value point, the higher cutoff and finer grids changed none by over 4%. In narrower gaps the spin reaches further, and the errors are larger: for Se⁺ in Si, in PBEsol, 512 sites on a mesh changed the nearest Si's coupling by about 20%, and a weaker one by over a factor of two. Each PAW file was tested on a few small radicals or free ions, against all-electron X2C in PySCF in the same functional, with the coupling's operator by our own code. Each isotope below has VASP's error in a for the worst test with s-like spin, and for the worst with pure p or d spin, whose a comes from polarisation alone, where there was such a test. Those errors are percentages of the all-electron HSE06 value, and a positive one lies on the side away from zero. With p or d spin, much of r²SCAN's and PBEsol's difference from HSE06 in a is this error in the core's treatment, so b and the atoms' spins compare the functionals more fairly. The field gradients weren't tested in that way. Quadrupole couplings of B, Zn, Ga, Ge and In may be somewhat off. Searching 47 defects again, with three times the random moves, found a state that was over 0.1 eV lower at 5 of their 154 stable charges (3%), all in oxides.", "definitions": "Couplings are for H = S·A·I, with the state's whole spin S, and include the sign of the isotope's magnetic moment. The isotropic part a is the contact term. The axial part b is half of the dipolar principal value of largest size, so an axial tensor has a + 2b along its axis and a − b across it. At g = 2, 28.0 MHz splits a line by 1 mT. Vzz is the electric field gradient's principal value of largest size, and η is |Vxx − Vyy|/|Vzz|. In the methods other than HSE06, b and Vzz are from the principal values whose axes lie nearest to HSE06's. An atom's spin is the net spin, in electrons, of all the space that is nearer to it than to any other atom, so a vacancy's is shared among its neighbours. The parts by angular momentum are those within its PAW sphere, which misses much of a diffuse orbital and can take in some of a neighbour's. Places are in Å from the defect's middle. They and the axes are in the Cartesian frame of the primitive cell below. A small v is a vacancy.", "notes": ["Spin lies in the d shell of V. Except in high-spin d⁵ and octahedral d³, the missing orbital term can change its couplings by up to a factor of three, or even their sign."], "structure_in_HSE06": {"in_words": "One V lies on a 4-fold site of Si, with 1 O at 1.92 Å and 3 N at 2.04 to 2.05 Å.", "atoms_as_element_x_y_z_spin": ["V 0.00 0.00 0.00 2.62", "O 1.72 0.52 0.67 0.05", "N -0.69 -0.31 -1.89 0.05", "N -0.58 -1.80 0.78 0.05", "N -1.46 1.20 0.80 0.06"]}, "spin_on_all_atoms_by_element": {"HSE06": {"N": 0.21, "O": 0.07, "Si": 0.1, "V": 2.62}, "DD-PBE0": {"N": 0.2, "O": 0.07, "Si": 0.09, "V": 2.64}, "r²SCAN": {"N": 0.23, "O": 0.08, "Si": 0.12, "V": 2.57}, "PBEsol": {"N": 0.27, "O": 0.09, "Si": 0.16, "V": 2.47}}, "isotopes": {"⁵¹V": {"I": "7/2", "γ/2π_MHz/T": 11.213, "Q_barn": -0.052, "natural_abundance_percent": 99.75, "tests_on_radicals": {"with pure d spin": {"all_electron_a_in_HSE06_MHz": -278, "VASP's_error_percent": {"HSE06": 1, "PBEsol": 5}}}}, "²⁹Si": {"I": "1/2", "γ/2π_MHz/T": -8.465, "natural_abundance_percent": 4.6832, "tests_on_radicals": {"with s-like spin": {"all_electron_a_in_HSE06_MHz": -416, "VASP's_error_percent": {"HSE06": 1, "r²SCAN": -5, "PBEsol": 2}}, "with pure p spin": {"all_electron_a_in_HSE06_MHz": -145, "VASP's_error_percent": {"HSE06": 3, "r²SCAN": -15, "PBEsol": 8}}, "VASP's_error_in_b_in_HSE06_percent": -1}}, "¹⁷O": {"I": "5/2", "γ/2π_MHz/T": -5.774, "Q_barn": -0.0256, "natural_abundance_percent": 0.038, "tests_on_radicals": {"with s-like spin": {"all_electron_a_in_HSE06_MHz": -275, "VASP's_error_percent": {"HSE06": 3, "r²SCAN": 15, "PBEsol": 6}}, "with pure p spin": {"all_electron_a_in_HSE06_MHz": -58.8, "VASP's_error_percent": {"HSE06": 5, "r²SCAN": 69, "PBEsol": 19}}, "VASP's_error_in_b_in_HSE06_percent": 2}}, "¹⁴N": {"I": "1", "γ/2π_MHz/T": 3.078, "Q_barn": 0.02044, "natural_abundance_percent": 99.632, "tests_on_radicals": {"with s-like spin": {"all_electron_a_in_HSE06_MHz": 127, "VASP's_error_percent": {"HSE06": 2, "r²SCAN": 13, "PBEsol": 5}}, "with pure p spin": {"all_electron_a_in_HSE06_MHz": 26.2, "VASP's_error_percent": {"HSE06": 6, "r²SCAN": 67, "PBEsol": 22}}, "VASP's_error_in_b_in_HSE06_percent": 3}}}, "about_the_shells": "No symmetry was imposed on the runs. The approximate point group has those of the crystal's operations that keep the nearby atoms within 0.07 Å (0.2 Å in a flexible network, if its bonds match), and the main spins and their couplings within 15%, in HSE06 or on a mesh if one was run. Spins and tensors are averaged over it, since the supercell and its k-point often have less symmetry than the defect. Where they split like nuclei by more than that, the group found is too low. A shell is the nuclei of one element that lie about as far from the defect's middle and whose principal values match within about 5% of the largest, by symmetry or by chance. Its values are their mean, and its place, neighbours and axis are those of one of them. Only the defect's own atoms, those with the most spin and the most strongly coupled are given, and none that lies nearly as close to the defect's image in the next cell. The values are for one frozen structure, whose spin can be gathered on fewer atoms than ESR finds. A real centre that hops or tunnels between like distortions shows their average, and one on another of the host's sites may differ.", "approximate_point_group": "C1", "shells": [{"nucleus": "⁵¹V", "count": 1, "role": "the defect's own and the one with the most spin in HSE06", "place_Å": "0.00 0.00 0.00", "neighbours": "1 O at 1.92 Å and 3 N at 2.04 to 2.05 Å", "spin_on_each_atom": {"HSE06": 2.621, "DD-PBE0": 2.639, "r²SCAN": 2.572, "PBEsol": 2.474}, "spin_in_its_sphere_in_HSE06": {"s": 0.018, "p": 0.028, "d": 2.498}, "isotropic_a_MHz": {"HSE06": -96.0, "DD-PBE0": -102, "PBEsol": -70.2}, "core's_part_of_a_in_HSE06_MHz": -213, "axial_b_MHz": {"HSE06": 9.18, "DD-PBE0": 9.14, "r²SCAN": 5.45, "PBEsol": 8.65}, "principal_values_in_HSE06_MHz": [-108, -102, -77.6], "axis_of_b_in_HSE06": "-0.12 0.01 0.99", "quadrupole_coupling_eQVzz/h_MHz": {"HSE06": 9.61, "DD-PBE0": 9.66, "r²SCAN": 9.83, "PBEsol": 8.67}, "η_in_HSE06": 0.45}, {"nucleus": "²⁹Si", "count": 1, "place_Å": "-1.53 -2.90 0.00", "from_the_nearest_atom_with_the_most_spin_Å": 3.28, "neighbours": "1 O at 1.64 Å and 3 N at 1.65 to 1.76 Å", "spin_on_each_atom": {"HSE06": 0.012, "DD-PBE0": 0.011, "r²SCAN": 0.015, "PBEsol": 0.017}, "spin_in_its_sphere_in_HSE06": {"s": 0.005, "p": 0.005, "d": 0.002}, "isotropic_a_MHz": {"HSE06": -14.7, "DD-PBE0": -13.6, "r²SCAN": -18.0, "PBEsol": -21.6}, "axial_b_MHz": {"HSE06": -0.69, "DD-PBE0": -0.69, "r²SCAN": -0.67, "PBEsol": -0.61}, "principal_values_in_HSE06_MHz": [-16.0, -14.2, -13.7], "axis_of_b_in_HSE06": "0.60 0.75 0.27"}, {"nucleus": "²⁹Si", "count": 1, "place_Å": "-1.64 2.64 0.00", "from_the_nearest_atom_with_the_most_spin_Å": 3.1, "neighbours": "1 O at 1.64 Å and 3 N at 1.65 to 1.75 Å", "spin_on_each_atom": {"HSE06": 0.009, "DD-PBE0": 0.008, "r²SCAN": 0.01, "PBEsol": 0.013}, "spin_in_its_sphere_in_HSE06": {"s": 0.003, "p": 0.003, "d": 0.002}, "isotropic_a_MHz": {"HSE06": -9.15, "DD-PBE0": -8.66, "r²SCAN": -10.6, "PBEsol": -12.2}, "axial_b_MHz": {"HSE06": -0.59, "DD-PBE0": -0.6, "r²SCAN": -0.57, "PBEsol": -0.54}, "principal_values_in_HSE06_MHz": [-10.3, -8.74, -8.38], "axis_of_b_in_HSE06": "-0.24 0.95 -0.18"}, {"nucleus": "²⁹Si", "count": 1, "place_Å": "-1.57 0.95 -2.45", "from_the_nearest_atom_with_the_most_spin_Å": 3.06, "neighbours": "1 O at 1.63 Å and 3 N at 1.63 to 1.75 Å", "spin_on_each_atom": {"HSE06": 0.015, "DD-PBE0": 0.014, "r²SCAN": 0.017, "PBEsol": 0.02}, "spin_in_its_sphere_in_HSE06": {"s": 0.003, "p": 0.005, "d": 0.003}, "isotropic_a_MHz": {"HSE06": -8.89, "DD-PBE0": -8.34, "r²SCAN": -10.7, "PBEsol": -13.4}, "axial_b_MHz": {"HSE06": 0.48, "DD-PBE0": 0.47, "r²SCAN": 0.51, "PBEsol": 0.54}, "principal_values_in_HSE06_MHz": [-9.77, -8.97, -7.93]}, {"nucleus": "²⁹Si", "count": 1, "place_Å": "-1.60 0.98 2.42", "from_the_nearest_atom_with_the_most_spin_Å": 3.06, "neighbours": "1 O at 1.64 Å and 3 N at 1.65 to 1.75 Å", "spin_on_each_atom": {"HSE06": 0.009, "DD-PBE0": 0.008, "r²SCAN": 0.009, "PBEsol": 0.012}, "spin_in_its_sphere_in_HSE06": {"s": 0.002, "p": 0.002, "d": 0.002}, "isotropic_a_MHz": {"HSE06": -8.05, "DD-PBE0": -7.72, "r²SCAN": -8.81, "PBEsol": -9.61}, "axial_b_MHz": {"HSE06": -0.53, "DD-PBE0": -0.54, "r²SCAN": -0.5, "PBEsol": -0.5}, "principal_values_in_HSE06_MHz": [-9.1, -7.57, -7.46], "axis_of_b_in_HSE06": "-0.35 0.09 0.93"}, {"nucleus": "²⁹Si", "count": 1, "place_Å": "-0.26 -1.78 2.39", "from_the_nearest_atom_with_the_most_spin_Å": 2.99, "neighbours": "1 O at 1.65 Å and 3 N at 1.65 to 1.76 Å", "spin_on_each_atom": {"HSE06": 0.019, "DD-PBE0": 0.018, "r²SCAN": 0.021, "PBEsol": 0.028}, "spin_in_its_sphere_in_HSE06": {"s": 0.003, "p": 0.004, "d": 0.004}, "isotropic_a_MHz": {"HSE06": -8.25, "DD-PBE0": -7.95, "r²SCAN": -9.2, "PBEsol": -9.6}, "axial_b_MHz": {"HSE06": -0.34, "DD-PBE0": -0.36, "r²SCAN": -0.29, "PBEsol": -0.27}, "principal_values_in_HSE06_MHz": [-8.92, -8.22, -7.6]}, {"nucleus": "¹⁷O", "count": 1, "place_Å": "1.72 0.52 0.67", "from_the_nearest_atom_with_the_most_spin_Å": 1.92, "neighbours": "1 Si at 1.57 Å and 1 V at 1.92 Å", "spin_on_each_atom": {"HSE06": 0.054, "DD-PBE0": 0.054, "r²SCAN": 0.054, "PBEsol": 0.054}, "spin_in_its_sphere_in_HSE06": {"s": -0.001}, "isotropic_a_MHz": {"HSE06": 3.46, "DD-PBE0": 3.23, "r²SCAN": 2.01, "PBEsol": 4.8}, "core's_part_of_a_in_HSE06_MHz": 0.23, "axial_b_MHz": {"HSE06": -1.22, "DD-PBE0": -1.22, "r²SCAN": -1.16, "PBEsol": -1.15}, "principal_values_in_HSE06_MHz": [5.26, 4.11, 1.03], "axis_of_b_in_HSE06": "0.62 0.19 0.76", "quadrupole_coupling_eQVzz/h_MHz": {"HSE06": -2.64, "DD-PBE0": -2.69, "r²SCAN": -2.53, "PBEsol": -2.26}, "η_in_HSE06": 0.39}, {"nucleus": "¹⁴N", "count": 1, "place_Å": "-1.46 1.20 0.80", "from_the_nearest_atom_with_the_most_spin_Å": 2.05, "neighbours": "2 Si at 1.65 Å and 1 V at 2.05 Å", "spin_on_each_atom": {"HSE06": 0.057, "DD-PBE0": 0.056, "r²SCAN": 0.061, "PBEsol": 0.062}, "spin_in_its_sphere_in_HSE06": {"s": -0.003, "p": 0.003}, "isotropic_a_MHz": {"HSE06": -3.23, "DD-PBE0": -3.16, "r²SCAN": -1.78, "PBEsol": -3.04}, "core's_part_of_a_in_HSE06_MHz": -0.2, "axial_b_MHz": {"HSE06": 0.29, "DD-PBE0": 0.28, "r²SCAN": 0.35, "PBEsol": 0.35}, "principal_values_in_HSE06_MHz": [-3.57, -3.47, -2.64], "axis_of_b_in_HSE06": "0.96 0.10 0.27", "quadrupole_coupling_eQVzz/h_MHz": {"HSE06": 1.28, "DD-PBE0": 1.32, "r²SCAN": 1.19, "PBEsol": 1.05}, "η_in_HSE06": 0.71}], "agreement_between_methods": {"about": "Each is against HSE06. The overlap is 1 − Σ|s − s′|/Σ(|s| + |s′|) over all atoms, and is 1 where their spins are the same. The counts and the mean are over the shells above that have a principal value of 5 MHz or more in HSE06, and the mean is of the changes' sizes, in the principal value whose axis lies nearest to that of HSE06's largest.", "DD-PBE0": {"overlap_of_the_atoms'_spins": 0.99, "shells_with_the_same_sign_of_a": "7 of 7", "same_strongest_shell": true, "mean_change_in_the_largest_principal_value_percent": 5}, "r²SCAN": {"overlap_of_the_atoms'_spins": 0.98, "shells_with_the_same_sign_of_a": "7 of 7", "same_strongest_shell": true, "mean_change_in_the_largest_principal_value_percent": 20}, "PBEsol": {"overlap_of_the_atoms'_spins": 0.95, "shells_with_the_same_sign_of_a": "7 of 7", "same_strongest_shell": true, "mean_change_in_the_largest_principal_value_percent": 28}}, "host_crystal": {"space_group": "Cmc2_1", "primitive_cell_Å": ["0.0000 0.0000 4.8559", "4.4423 2.7505 0.0000", "-4.4423 2.7505 0.0000"], "supercell_matrix": [[-2, 2, 1], [-2, -2, -1], [0, -2, 1]], "nearest_image_Å": 13.5}, "run_times": ["a rough start in PBEsol or PBEsol+U, an HSE06 relaxation, and the couplings in HSE06 and then in the three other methods, in VASP (160 atoms): 4,202 s on 16 vCPUs (AMD EPYC)."]}